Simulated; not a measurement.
{"fragment": "CHCN", "formula": "C2HN", "face": "Co(0001)", "about": "Part of a network of reactions for the thermal atomic layer deposition of Co on itself. The slab was cut from the crystal at rev-vdW-DF2's lattice (a = 2.478, c = 4.003 Å), and is 6.0 Å thick, with its lowest 50% of atoms held. It's a magnet in rev-vdW-DF2, with up to 1.7 μB on an atom, and the learned potentials that proposed its structures take no spin. In rev-vdW-DF2's tests of this slab with Cl, CO and an adatom, a finer k-mesh than the energies' moved an energy of adsorption by up to 0.02 eV (1.2%), a wider cell (where the site was the same) by 0.01 eV (0.7%), and more held layers by 0.02 eV (0.9%), where the percentages are of those energies' mean size. r²SCAN+rVV10 makes the clean slab a stronger magnet than rev-vdW-DF2 does (1.80 μB an atom against 1.67), and can stand apart on it: counted from CH₄ and H₂, it puts a C atom 0.67 eV higher, against at most 0.13 on the pure metals without spin.", "method": "Plane-wave PAW DFT. rev-vdW-DF2 made the structures and vibrations, from starts that learned potentials proposed, and r²SCAN+rVV10, optB88-vdW and RPBE are single points on those structures. optB88-vdW is close kin to rev-vdW-DF2, so their agreement shows little, and RPBE has no dispersion, so it binds large fragments too weakly. A star marks what is adsorbed. Each fragment is alone in its cell on a clean face, where a film that grows is crowded and rough. Energies are electronic, with no zero-point energy unless they say so. The slab is Co64, with its lowest 32 atoms held, in a cell of 0.85 nm² by 22.5 Å, with a dipole correction. Its k-mesh is 2×2 shifted for structures and 3×3 shifted for energies, which are extrapolated from a Gaussian smearing of 0.2 eV. Each energy had a search for lower electronic states. rev-vdW-DF2's also tested for a magnet, and the other methods have spin only where it found one. Free molecules and solids were relaxed in rev-vdW-DF2 too, in cells and meshes of their own, and each method has one cutoff for them and the slab. Atoms count as bonded within 1.22 times the sum of their covalent radii plus 0.1 Å, and hollows of different stacking aren't told apart. Wavenumbers are with the slab held still, so by the reduced mass the stretch of a bond to one of its atoms is too low, by up to about half where that atom is much the lighter.", "search": "The learned potential PET-MAD relaxed 112 starts, which were made by docking it at random sites. It then tried 64 changes to the lowest. Another learned potential relaxed 144 more starts. DFT relaxed 5 of the proposed structures.", "known_errors": ["Against 9 binding energies of H, O and small molecules on Ru, Rh and Ir, derived from measurements, the mean absolute error was 0.33 eV (29% of the mean size) in rev-vdW-DF2, 0.49 (43%) in r²SCAN+rVV10, 0.33 (29%) in optB88-vdW and 0.29 (25%) in RPBE. In rev-vdW-DF2, all of them were too strong. RPBE's error is mostly that of NH₃ and two alkanes, which it binds too weakly or not at all. In rev-vdW-DF2, 7 differences between them of over 0.2 eV (0.61 on average) were 25% off, and 100% had the right sign. So rev-vdW-DF2 missed our pass mark (0.2 eV and 25%, with differences under 50% off and 85% right in sign). Trends between faces are barely tested. No measured case had a halogen, a precursor or a large ligand, or was on Mo or a compound.", "A random 75 early fragments were searched again, about three times as hard and from another seed. In rev-vdW-DF2 that found a state over 0.1 eV lower (3% of a mean formation energy) in 6 of them, by at most 0.8 eV. The larger ones among them had had about 50 to 65 starts on PET-MAD, where later ones have 112."], "first_starts_that_became_something_else_on_PET-MAD": {"CHNC*": 1, "CCN* + H*": 1}, "formation_energy_eV": {"reaction": "2 CH4(g) + NH3(g) → CHCN* + 5 H2(g)", "rev-vdW-DF2": 3.26, "r²SCAN+rVV10": 3.62, "optB88-vdW": 3.32, "RPBE": 4.45, "range": "1.19 eV, 32% of their mean size (0.36 eV without RPBE)", "signs": "agree"}, "in_rev-vdW-DF2": {"bonded": "C to 3 Co (×2); N to 3 Co", "bonds_to_the_slab_Å": {"C1–Co(s)": [1.99, 2.07, 2.14], "C3–Co(s)": [1.95, 2.13, 2.21], "N4–Co(s)": [1.94, 1.96, 2.31]}, "own_bonds_Å": {"C1–H2": 1.1, "C1–C3": 1.39, "C3–N4": 1.29}, "bader_charge_e": -1.06, "bader_charges_e": {"C1": -0.33, "H2": 0.1, "C3": 0.24, "N4": -1.06}, "work_function_eV": {"clean": 5.21, "with_it": 4.93}, "d_band_centre_of_the_bonded_atoms_when_clean_eV": -1.39, "moment_of_the_cell_μB": {"clean": 106.89, "with_it": 105.39}, "largest_move_of_a_slab_atom_Å": 0.15, "wavenumbers_cm-1": "108 197 227 257 394 451 472 639 919 950 1529 3008", "poses_and_their_eV_above_it_on_the_structures_mesh": [["C to 3 Co (×2); N to 3 Co", 0.0], ["C to 3 Co (×2); N to 2 Co", 0.01], ["C to 3 Co (×2); N to 3 Co", 0.02], ["C to 3 Co (×2); N to 2 Co", 0.03]], "structure_Å": "C1 0.00 0.00 1.51; H2 0.04 0.57 2.44; C3 -0.39 -1.33 1.45; N4 -1.22 -2.32 1.46; Co(s) -1.41 -0.55 0.00; Co(s) 1.23 -0.67 0.10; Co(s) -0.06 1.49 0.06; Co(s) -0.01 -2.89 0.05; Co(s) -2.55 -2.82 0.12"}, "run_times": ["a search for a fragment's poses with the learned potential PET-MAD (68 atoms): 282 s on 16 vCPUs (AMD EPYC).", "relaxations with a learned potential, and not DFT (68 atoms): 14 s on one shared H100.", "rev-vdW-DF2 relaxation of a slab, 6 runs (64 to 68 atoms): 82 to 473 s each on 16 vCPUs (AMD EPYC, Intel Xeon).", "rev-vdW-DF2 single point on a slab, with a search for lower electronic states, 4 runs (64 to 68 atoms): 138 to 294 s each on 16 vCPUs (AMD EPYC, Intel Xeon).", "r²SCAN+rVV10 single point on a slab, with a search for lower electronic states, 2 runs (64 to 68 atoms): 241 to 697 s each on 16 vCPUs (AMD EPYC).", "optB88-vdW single point on a slab, with a search for lower electronic states, 2 runs (64 to 68 atoms): 178 to 277 s each on 16 vCPUs (AMD EPYC, Intel Xeon).", "RPBE single point on a slab, with a search for lower electronic states, 2 runs (64 to 68 atoms): 124 to 386 s each on 16 vCPUs (AMD EPYC, Intel Xeon).", "rev-vdW-DF2 force constants of an adsorbate by finite differences in the DFT code (68 atoms): 699 s on 16 vCPUs (Intel Xeon)."]}